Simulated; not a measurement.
{"formula": "K2CeNb5O15", "space_group": "P4/mbm", "property": "electric field gradients and quadrupole couplings", "method": {"name": "r²SCAN+U (U = 1 eV on Ce)", "program": "dft", "known_error": "In our tests on 74 crystals, none a known magnet or with a U, 83 quadrupole couplings lay typically 10% from the measured ones, but small ones can be far off, and in four salts with nearly degenerate d orbitals Fe's Mössbauer splittings were mostly 1.6 to 3 times too large."}, "notes": ["The gradients are for atoms at rest. Vzz is the tensor's principal value of largest size. A coupling is the size of eQVzz/h, for the isotope's tabulated quadrupole moment Q (Stone, IAEA, INDC(NDS)-0833, 2021). A site's number counts its element's sites in the structure's order.", "Spin–orbit coupling is left out, which can move the gradients at and beside Ce. In our tests it moved some heavy elements' by next to nothing, and Bi's in Bi₂Se₃ by over half.", "The gradients are those of the magnetic state, whose order, uneven filling of the orbitals or slight distortion can give a site a gradient or an asymmetry that the structure's symmetry forbids. Where it makes a site's atoms differ, the largest is given. An NQR line leaves out the hyperfine field of that order, which would split it.", "The remaining notes are on the crystal's structure and ground state.", "In our tests on UO₂, CeO₂ and CeF₃, the gap in r²SCAN+U was about 1 to 3 eV too narrow (against the measured gaps in Chen and Kaltsoyannis, J. Phys. Chem. C 126, 11426, 2022; Lukens et al., Chemical Science, 2023; and Itoh et al., Journal of Luminescence, 2009).", "r²SCAN+U can choose the wrong magnetic order, or give one to a crystal that really has none."], "caution": "Some of these results are doubtful; see the notes after them.", "structure": {"cell": {"a": 12.607, "c": 3.916}, "sites": [["K", "4g", 0.1708, 0.6708, 0], ["Ce", "2a", 0, 0, 0], ["Nb", "2c", 0, 0.5, 0.5], ["Nb", "8j", 0.0763, 0.214, 0.5], ["O", "2d", 0, 0.5, 0], ["O", "4h", 0.2836, 0.7836, 0.5], ["O", "8i", 0.0791, 0.1925, 0], ["O", "8j", 0.0016, 0.6574, 0.5], ["O", "8j", 0.0602, 0.867, 0.5]], "relaxed_in": "r²SCAN+U (U = 1 eV on Ce)", "starting_structure": "a calculated one from the Materials Project"}, "values": {"sites": {"K": {"Vzz_1e21_V_per_m2": 1.63, "asymmetry": 0.48, "isotope": "39K", "quadrupole_coupling_size_MHz": 2.37, "highest_NQR_line_MHz": 1.23}, "Ce": {"Vzz_1e21_V_per_m2": null}, "Nb1": {"Vzz_1e21_V_per_m2": -5.44, "asymmetry": 0.09, "Vzz_axis": "along c (towards a neighbouring O)", "isotope": "93Nb", "quadrupole_coupling_size_MHz": 42.1, "highest_NQR_line_MHz": 7.01}, "Nb2": {"Vzz_1e21_V_per_m2": -1.75, "asymmetry": 0.06, "Vzz_axis": "at right angles to c", "isotope": "93Nb", "quadrupole_coupling_size_MHz": 13.5, "highest_NQR_line_MHz": 2.25}, "O1": {"Vzz_1e21_V_per_m2": -0.72, "asymmetry": 0.09, "isotope": "17O", "quadrupole_coupling_size_MHz": 0.445, "highest_NQR_line_MHz": 0.133}, "O2": {"Vzz_1e21_V_per_m2": 0.76, "asymmetry": 0.91, "isotope": "17O", "quadrupole_coupling_size_MHz": 0.469, "highest_NQR_line_MHz": 0.126}, "O3": {"Vzz_1e21_V_per_m2": 2.11, "asymmetry": 0.75, "isotope": "17O", "quadrupole_coupling_size_MHz": 1.31, "highest_NQR_line_MHz": 0.36}, "O4": {"Vzz_1e21_V_per_m2": 1.13, "asymmetry": 0.5, "isotope": "17O", "quadrupole_coupling_size_MHz": 0.697, "highest_NQR_line_MHz": 0.2}, "O5": {"Vzz_1e21_V_per_m2": 1.71, "asymmetry": 0.2, "isotope": "17O", "quadrupole_coupling_size_MHz": 1.06, "highest_NQR_line_MHz": 0.315}}}, "ground_state": {"method": "r²SCAN+U", "program": "dft", "energy_above_hull_meV_per_atom": 0, "magnetic_order": "ferromagnetic", "kind_of_order_is_decided_in_this_method": false}, "notes_on_the_results": {"notes": ["In 10²¹ V/m², Vzz comes out as +1.26 (asymmetry 0.00) at Ce. That isn't given as a value, since the f shell may be partly filled, and this calculation can't be relied on for which of its orbitals are filled.", "By Löwdin's projections, Nb1's d orbitals hold 2.99 electrons, and dxy + dx²−y² − (dxz + dyz)/2 − dz² is −0.05, with z along the axis of Vzz; Nb2's d orbitals hold 3.01 electrons, and dxy + dx²−y² − (dxz + dyz)/2 − dz² is −0.01, with z along the axis of Vzz. These counts move charge from anions to cations, so they compare only between sites with like neighbours, and to about 0.03 electron. A positive imbalance makes Vzz more positive, but uneven p orbitals, which aren't counted, often outweigh it.", "Where the asymmetry is near 1, Vzz's sign and axis say little.", "The remaining notes are on the crystal's structure and ground state.", "The magnetic order is undecided, since the lowest states are too close to rank with confidence.", "The gap depends on the order: in r²SCAN+U and on the same k-points, another state, with opposed spins and no net moment, has a gap that is 0.05 eV wider.", "The electrons with a U may settle in several states, and this is the lowest that a search found in this cell."]}, "run_times": {"this_property": ["r²SCAN+U single point with electric field gradients (46 atoms, 96 k-points, spin-polarised): 2.0 min on 16 vCPUs (Intel Xeon).", "r²SCAN+U single point (46 atoms, 96 k-points, spin-polarised): 4.6 min on 16 vCPUs (Intel Xeon).", "Together these used 1.8 vCPU-hours."]}}